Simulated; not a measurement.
{"formula": "Rb2CdGeCl6", "space_group": "Fm-3m", "property": "band gap", "method": {"name": "HSE06, without phonons or spin–orbit coupling, but for the values that name the coupling", "program": "dft", "known_error": "In our tests on 31 oxides and halides of Zn, Cd, Ga, In, Ge, Sn or Sb, HSE06's gap was nearly always narrower than the measured one, by 0.55 eV on average."}, "notes": ["HSE06's band edges were sought on its k-mesh, at points where the ground state's bands lie at or near their edges, and where its own levels pointed to a narrower gap. So a place that symmetry doesn't fix is usually taken from those bands, and is only rough.", "Coordinates of k are in the reciprocal axes of the conventional cell."], "values": {"band_gap_eV": 2.62, "gap_type": "indirect", "valence_top_at": "X", "conduction_bottom_at": "L", "least_direct_gap_eV": 3.52, "least_direct_gap_at": "near k = (0.66, 0.45, 0.39)", "band_gap_with_spin_orbit_eV": 2.62}, "structure": {"cell": {"a": 10.385}, "sites": [["Rb", "8c", 0.25, 0.25, 0.25], ["Cd", "4a", 0, 0, 0], ["Ge", "4b", 0.5, 0.5, 0.5], ["Cl", "24e", 0.2497, 0, 0]], "relaxed_in": "r²SCAN+rVV10", "starting_structure": "a calculated one from the Open Quantum Materials Database"}, "ground_state": {"method": "r²SCAN+rVV10", "program": "dft", "energy_above_hull_meV_per_atom": 42, "band_gap_eV": 2.07, "magnetic_order": "none"}, "notes_on_the_results": {"notes": ["Spin–orbit coupling doesn't change the gap in r²SCAN on this structure, and so is taken not to change HSE06's."]}, "run_times": {"this_property": ["HSE06 single point with band energies (10 atoms, 3×3×3 k-mesh, bands at 4 k-points): 14 s on 16 vCPUs (Intel Xeon).", "r²SCAN single point, 2 runs (10 atoms): 9 s (3×3×3 k-mesh) and 12 s (5×5×5 k-mesh) on 4 vCPUs (Intel Xeon).", "r²SCAN single point with band energies, 4 runs (10 atoms, 3×3×3 k-mesh): from 6 s (bands at 15 k-points) to 14 s (bands at 22 k-points) on 4 vCPUs (Intel Xeon), summing to 40 s.", "r²SCAN+SOC single point with band energies (10 atoms, 3×3×3 k-mesh, with a search for the band edges over many further k-points): 9 s on 16 vCPUs (Intel Xeon).", "Together these used 10 vCPU-minutes.", "Of these, the runs added for a study of the band edges with spin–orbit coupling (methods run: r²SCAN, r²SCAN+SOC) used 6.5 vCPU-minutes.", "A calculation may also rest on runs that weren't added for it."]}}